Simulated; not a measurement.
{"film": "amorphous Ga–Zn oxide (Ga:Zn = 5:1)", "defect": "an oxygen vacancy", "method": "Plane-wave PAW DFT in VASP 6.6.1, with the potentials In_d, Ga_d_GW, Zn, O and H, at 450 eV, in a periodic amorphous cell of about 72 metal atoms, made self-consistent at the one k-point (¼, ¼, ¼). Each run begins with a rough one in PBEsol, which in a charged cell gives a BRMIX warning, as it starts from neutral atoms. Every run is a single point at a structure that r²SCAN relaxed in our DFT code, in a cell that a learned potential had quenched. A defect's structure is a minimum from a search about one site. It needn't be the lowest there, nor its charge the stable one. The cell has one defect for about 100 O, and a uniform background cancels any charge. Its O are matched to the perfect film's by the least movement, which also names any vacant site, and a distance from the defect is from the nearest of that site and its H. The O K edge is the absorption of X-rays by one O's 1s electron, in the dipole approximation, as the mean of three polarisations. The cell is made self-consistent, without spin, with a whole 1s electron or half of one taken from that O and from the cell, in the meta-GGA r²SCAN or LAK. With that density held, the empty levels are found at four special k-points. A line's energy is its level, plus the cost in total energy of the whole hole in the same functional, plus one constant for each method, which puts crystalline ZnO's highest peak at 537.6 eV, the median of seven published spectra, which span 1.1 eV. Lines are Gaussians, 1 eV wide at half height, and there are no vibrations or excitations of a second electron. Everything is for 528 to 548 eV. The edge is where the cross-section first reaches 0.25 Mb, the mean energy is weighted by it, and a peak is a maximum that stands out by 3% of the highest. An initial-state shift is the depth of r²SCAN's 1s level with no hole, less the mean in the perfect cell. For that, the levels of the half of the atoms that lie furthest from the defect are aligned with the perfect cell's. The O is the hydroxyl's, or at a vacancy the one within 4 Å whose level the vacancy changes most, up or down. It's compared with the O at the same site of the perfect film. A film's spectrum would be the mean over all its O. The initial-state shifts aren't corrected for the charged defect's periodic images or background. In, Ga and Zn count as bonded to O within 2.65, 2.35 and 2.5 Å, and to H within 2.45, 2.2 and 2.25, and H to O within 1.3.", "film's_making": "The film is modelled by 8 cubic, periodic and stoichiometric cells of 174 atoms, with no surface and no hydrogen of their own. A learned potential cooled each from a melt, at 10 K/ps from 1,900 to 700 K, at no pressure. r²SCAN relaxed the cells to zero pressure, though a cube keeps a shear stress of about 1 GPa, and aged them: it put a vacancy (neutral, and +2) or a proton at each O, or a hydride beside each metal atom, relaxed, undid that and relaxed again, and kept any form that was over 0.04 eV lower with no O–O or metal–metal bond. A wider search can still find lower ones. A sputtered or ALD film isn't made so, and its structure may differ.", "known_errors": "At three sites in r²SCAN with a whole hole, a 3×3×3 mesh in place of the four k-points changed the cross-section by 1% on average, and moved the edge and peaks by at most 0.1 eV, though a faint peak can come or go. No larger cell was tried, and no second code has repeated a spectrum.", "lab_check": "Six measured peaks of crystalline β-Ga₂O₃, In₂O₃ and Mg(OH)₂ were compared with our nearest ones. On the scale that we had fixed beforehand, from the highest peaks of ZnO and MgO, r²SCAN's with a whole hole were 1.0 eV off on average, or 30% of the peaks' spacing, which misses our bar of 15%. That matched different peaks of MgO, so after seeing the spectra we set the scale here on ZnO alone. On it the miss is 0.5 eV (15%) with a whole hole in either functional, which is no fresh test. Half a hole does as well on the oxides, but gives no separate first peak in the hydroxide. The heights weren't checked, and we found no measured spectrum of a film like these or of a defect.", "series": "O K edges: oxygen vacancies in amorphous Ga–Zn oxide (Ga:Zn = 5:1)", "cell": {"name": "cell 7, site 167", "atoms_with_no_defect": "Ga60 Zn12 O102", "side_Å": 12.86, "film's_density_g/cm³": 5.2}, "charge": "+2", "metals_about_the_vacant_site_in_the_perfect_film": "Ga2Zn", "atoms_within_4_Å_of_the_defect_or_described_below,_by_their_numbers_in_this_cell,_xyz_in_Å": "the vacant site: 0.00 0.00 0.00; Zn 60: 1.29 1.51 0.72; O 118: 2.17 -0.30 0.95; Ga 13: -2.40 -0.43 -0.07; O 168: 0.97 1.94 -1.19; Ga 58: 1.38 -2.01 0.79; O 98: -2.22 1.35 -0.02; O 107: -1.72 -1.40 -1.52; O 87: 1.31 -2.24 -1.00; O 84: 0.08 1.49 2.36; Ga 25: 1.69 0.57 -2.23; O 122: 0.09 -1.92 2.13; O 137: 0.48 -0.64 -2.95; Ga 30: -0.17 -2.36 -2.17; O 76: -2.75 -1.31 1.45; Zn 70: -2.00 2.10 -1.75; Ga 6: -1.59 -1.63 2.80; O 143: 3.30 0.06 -1.60; Ga 38: 1.14 0.86 3.71", "O": "atom 168", "is": "the most changed O within 4 Å", "neighbours_(and_how_many_O_each_metal_has)": "Ga at 1.86 Å (4 O), Ga at 1.89 Å (4 O), Zn at 1.99 Å (4 O)", "from_the_defect_Å": 2.47, "in_the_perfect_film": "Ga at 1.83 Å (4 O), Ga at 1.84 Å (4 O), Zn at 2.02 Å (5 O)", "moved_from_there_Å": 0.25, "initial-state_shift_in_r²SCAN_eV": 0.56, "of_which_the_change_from_the_perfect_film_eV": 0.55, "absorption_in_the_perfect_film": {"cross-section_in_Mb_at_every_0.5_eV_from_528_eV": {"r²SCAN, whole hole": "0.00 0.00 0.00 0.00 0.00 0.00 0.00 0.02 0.06 0.17 0.35 0.55 0.84 1.20 1.36 1.26 1.06 0.94 0.83 0.75 0.68 0.61 0.62 0.61 0.56 0.50 0.46 0.46 0.49 0.46 0.37 0.33 0.32 0.35 0.41 0.42 0.40 0.40 0.39 0.37 0.38", "r²SCAN, half a hole": "0.00 0.00 0.00 0.00 0.00 0.00 0.01 0.03 0.09 0.18 0.26 0.37 0.58 0.92 1.14 1.22 1.22 1.12 1.02 1.00 0.94 0.89 0.85 0.82 0.75 0.64 0.62 0.67 0.65 0.54 0.45 0.39 0.40 0.46 0.50 0.48 0.48 0.47 0.45 0.44 0.44", "LAK, whole hole": "0.00 0.00 0.00 0.00 0.00 0.00 0.00 0.02 0.07 0.19 0.37 0.59 0.92 1.27 1.35 1.17 0.96 0.87 0.76 0.69 0.63 0.58 0.60 0.59 0.54 0.47 0.44 0.44 0.47 0.45 0.37 0.33 0.32 0.36 0.42 0.42 0.39 0.39 0.38 0.36 0.36"}, "peaks_in_eV_(and_Mb)": {"r²SCAN, whole hole": "535.0 (1.36), 545.3 (0.43)", "r²SCAN, half a hole": "535.7 (1.23), 541.7 (0.68), 544.9 (0.50)", "LAK, whole hole": "534.8 (1.36), 542.1 (0.48), 545.2 (0.43)"}, "edge_eV": {"r²SCAN, whole hole": 532.73, "r²SCAN, half a hole": 532.91, "LAK, whole hole": 532.67}, "mean_energy_eV": {"r²SCAN, whole hole": 538.84, "r²SCAN, half a hole": 539.31, "LAK, whole hole": 538.78}}, "absorption_with_the_defect": {"cross-section_in_Mb_at_every_0.5_eV_from_528_eV": {"r²SCAN, whole hole": "0.00 0.00 0.00 0.00 0.00 0.00 0.00 0.01 0.03 0.12 0.38 0.70 0.98 1.25 1.48 1.47 1.20 0.99 0.88 0.74 0.59 0.51 0.49 0.53 0.53 0.46 0.41 0.39 0.41 0.43 0.38 0.33 0.31 0.28 0.29 0.32 0.33 0.35 0.37 0.35 0.35", "r²SCAN, half a hole": "0.00 0.00 0.00 0.00 0.00 0.00 0.00 0.01 0.06 0.16 0.30 0.44 0.58 0.87 1.27 1.52 1.51 1.33 1.16 1.09 0.94 0.77 0.73 0.73 0.69 0.61 0.54 0.54 0.59 0.54 0.46 0.41 0.36 0.35 0.37 0.39 0.39 0.41 0.39 0.38 0.39", "LAK, whole hole": "0.00 0.00 0.00 0.00 0.00 0.00 0.00 0.01 0.04 0.17 0.47 0.78 1.03 1.30 1.50 1.38 1.06 0.90 0.82 0.66 0.54 0.48 0.47 0.53 0.52 0.46 0.39 0.37 0.39 0.42 0.38 0.33 0.31 0.29 0.30 0.32 0.33 0.34 0.36 0.34 0.34"}, "peaks_in_eV_(and_Mb)": {"r²SCAN, whole hole": "535.2 (1.51), 539.7 (0.54), 542.4 (0.43)", "r²SCAN, half a hole": "535.7 (1.54), 542.0 (0.59)", "LAK, whole hole": "535.1 (1.50), 539.7 (0.54), 542.4 (0.42)"}, "edge_eV": {"r²SCAN, whole hole": 532.79, "r²SCAN, half a hole": 532.81, "LAK, whole hole": 532.66}, "mean_energy_eV": {"r²SCAN, whole hole": 538.46, "r²SCAN, half a hole": 538.91, "LAK, whole hole": 538.39}}, "change_from_the_perfect_film_eV": {"edge": {"r²SCAN, whole hole": 0.06, "r²SCAN, half a hole": -0.1, "LAK, whole hole": -0.01}, "mean energy": {"r²SCAN, whole hole": -0.37, "r²SCAN, half a hole": -0.4, "LAK, whole hole": -0.39}}, "run_times": ["r²SCAN ground state, with core levels and field gradients, in VASP, 2 runs (173 to 174 atoms): 430 to 826 s each on 16 vCPUs (AMD EPYC).", "r²SCAN single point with a core hole, and its absorption at that density, in VASP, 2 runs (173 to 174 atoms): 1,367 to 2,179 s each on 16 vCPUs (Intel Xeon).", "r²SCAN single point with half a core hole, and its absorption at that density, in VASP, 2 runs (173 to 174 atoms): 1,853 to 2,056 s each on 16 vCPUs (AMD EPYC, Intel Xeon).", "LAK single point with a core hole, and its absorption at that density, in VASP, 2 runs (173 to 174 atoms): 1,848 to 2,546 s each on 16 vCPUs (AMD EPYC).", "LAK ground state, with core levels and field gradients, in VASP, 2 runs (173 to 174 atoms): 458 to 485 s each on 16 vCPUs (Intel Xeon)."]}